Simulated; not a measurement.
{"fragment": "Al(hfac)I", "formula": "AlC5HO2F6I", "abbreviations": {"hfac": "hexafluoroacetylacetonate, C5HO2F6"}, "face": "θ-CuAl₂(001)", "about": "Part of a network of reactions for the thermal atomic layer deposition of CuAl2 on itself. The slab was cut from the crystal at rev-vdW-DF2's lattice (a = 6.044, c = 4.870 Å), and is 7.1 Å thick, with its lowest 55% of atoms held and Al outermost. In rev-vdW-DF2 it had the lowest surface energy of 29 endings of 9 low-index faces that aren't polar, each in its smallest cell, at chemical potentials midway between those of the film's equilibria with its two neighbouring solids. In rev-vdW-DF2's tests of this slab with Cl, CO and an adatom, a finer k-mesh than the energies' moved an energy of adsorption by up to 0.07 eV (5.8%), a wider cell (where the site was the same) by 0.02 eV (1.8%), and more held layers by 0.10 eV (8.0%), where the percentages are of those energies' mean size. The film is taken to be this form of the crystal, though it may grow in another, or be amorphous.", "method": "Plane-wave PAW DFT. rev-vdW-DF2 made the structures and vibrations, from starts that learned potentials proposed, and r²SCAN+rVV10, optB88-vdW and RPBE are single points on those structures. optB88-vdW is close kin to rev-vdW-DF2, so their agreement shows little, and RPBE has no dispersion, so it binds large fragments too weakly. A star marks what is adsorbed. Each fragment is alone in its cell on a clean face, where a film that grows is crowded and rough. Energies are electronic, with no zero-point energy unless they say so. The slab is Al80Cu30, with its lowest 60 atoms held, in a cell of 1.83 nm² by 25 Å, with a dipole correction. Its k-mesh is 2×2 shifted for structures and 3×3 for energies, which are extrapolated from a Gaussian smearing of 0.2 eV. Each energy had a search for lower electronic states. rev-vdW-DF2's also tested for a magnet, and the other methods have spin only where it found one. Free molecules and solids were relaxed in rev-vdW-DF2 too, in cells and meshes of their own, and each method has one cutoff for them and the slab. Atoms count as bonded within 1.22 times the sum of their covalent radii plus 0.1 Å, and hollows of different stacking aren't told apart. Wavenumbers are with the slab held still, so by the reduced mass the stretch of a bond to one of its atoms is too low, by up to about half where that atom is much the lighter.", "search": "The learned potential PET-MAD relaxed 112 starts, which were made by docking it at random sites. It then tried 96 changes to the lowest. Another learned potential relaxed 144 more starts. DFT relaxed 4 of the proposed structures.", "known_errors": ["Against 9 binding energies of H, O and small molecules on Ru, Rh and Ir, derived from measurements, the mean absolute error was 0.33 eV (29% of the mean size) in rev-vdW-DF2, 0.49 (43%) in r²SCAN+rVV10, 0.33 (29%) in optB88-vdW and 0.29 (25%) in RPBE. In rev-vdW-DF2, all of them were too strong. RPBE's error is mostly that of NH₃ and two alkanes, which it binds too weakly or not at all. In rev-vdW-DF2, 7 differences between them of over 0.2 eV (0.61 on average) were 25% off, and 100% had the right sign. So rev-vdW-DF2 missed our pass mark (0.2 eV and 25%, with differences under 50% off and 85% right in sign). Trends between faces are barely tested. No measured case had a halogen, a precursor or a large ligand, or was on Mo or a compound.", "In all 26 whole reactions that were checked against tabulated enthalpies (of metal halides, carbonyls and RuO₄), all four methods put the way from the gaseous precursor to the film too far uphill, by a mean 1.6 to 1.9 eV a molecule (47% to 57% of the mean size). Their spread doesn't show this error, and how it's shared among the steps is unknown.", "A random 75 early fragments were searched again, about three times as hard and from another seed. In rev-vdW-DF2 that found a state over 0.1 eV lower (3% of a mean formation energy) in 6 of them, by at most 0.8 eV. The larger ones among them had had about 50 to 65 starts on PET-MAD, where later ones have 112."], "first_starts_that_became_something_else_on_PET-MAD": {"Al(CF2C(O)CHC(CF3)O)I* + F*": 15, "Al(CF2C(O)CHC(CF3)O)FI*": 5, "Al(CF2C(O)CHC(CF2)O)FI* + F*": 4, "Al(hfac)* + I*": 4, "others": 11}, "formation_energy_eV": {"reaction": "Al(solid) + HI(g) + 2 H2O(g) + 5 CH4(g) + 6 HF(g) → Al(hfac)I* + 15 H2(g)", "rev-vdW-DF2": 4.64, "r²SCAN+rVV10": 5.19, "optB88-vdW": 3.88, "RPBE": 8.15, "range": "4.27 eV, 78% of their mean size (1.31 eV without RPBE)", "signs": "agree"}, "in_rev-vdW-DF2": {"bonded": "O to 1 Al (×2); C to 1 Al (×2)", "bonds_to_the_slab_Å": {"O3–Al(s)": [1.88], "C4–Al(s)": [2.11], "C7–Al(s)": [2.11], "O8–Al(s)": [1.87]}, "own_bonds_Å": {"Al1–I2": 2.49, "Al1–O3": 1.85, "Al1–C4": 2.46, "O3–C4": 1.53, "Al1–C5": 2.0, "C4–C5": 1.53, "Al1–C7": 2.46, "C5–C7": 1.53, "Al1–O8": 1.85, "C7–O8": 1.53, "C7–C9": 1.52, "C9–F10": 1.36, "C9–F11": 1.36, "C9–F12": 1.37, "C4–C13": 1.52, "C13–F14": 1.36, "C13–F15": 1.36, "C13–F16": 1.37}, "bader_charge_e": -2.5, "bader_charges_e": {"Al1": 2.27, "I2": -0.73, "O3": -1.39, "C4": -0.16, "C5": -0.52, "C7": -0.17, "O8": -1.39, "C9": 1.68, "F10": -0.64, "F11": -0.63, "F12": -0.66, "C13": 1.68, "F14": -0.63, "F15": -0.64, "F16": -0.66}, "work_function_eV": {"clean": 4.06, "with_it": 4.58}, "largest_move_of_a_slab_atom_Å": 0.51, "poses_and_their_eV_above_it_on_the_structures_mesh": [["O to 1 Al (×2); C to 1 Al (×2)", 0.0], ["Al to 3 Al; O to 1 Al (×2); C to 1 Al", 0.01], ["Al to 3 Al; O to 1 Al (×2); C to 1 Al", 0.07], ["Al to 4 Al and 1 Cu; O to 1 Al (×2); C to 1 Al", 0.17]], "structure_Å": "Al1 0.00 0.00 3.09; I2 -1.77 -1.39 4.17; O3 -0.58 1.39 2.01; C4 0.70 2.20 2.25; C5 1.59 1.21 3.01; H6 2.20 1.67 3.79; C7 2.30 0.11 2.22; O8 1.17 -0.91 1.99; C9 3.28 -0.59 3.15; F10 4.34 0.22 3.39; F11 2.75 -0.93 4.36; F12 3.78 -1.75 2.63; C13 0.31 3.31 3.21; F14 -0.11 2.87 4.43; F15 1.36 4.14 3.42; F16 -0.72 4.08 2.74; Al(s) -1.17 1.03 0.27; Al(s) 1.19 2.92 0.32; Al(s) 3.12 0.65 0.36; Al(s) 1.01 -1.41 0.19"}, "run_times": ["a search for a fragment's poses with the learned potential PET-MAD (126 atoms): 1,504 s on 16 vCPUs (AMD EPYC).", "relaxations with a learned potential, and not DFT (126 atoms): 36 s on one shared H100.", "rev-vdW-DF2 relaxation of a slab, 5 runs (110 to 126 atoms): 31 to 403 s each on 16 vCPUs (AMD EPYC).", "rev-vdW-DF2 single point on a slab, with a search for lower electronic states, 4 runs (110 to 126 atoms): 31 to 385 s each on 16 vCPUs (AMD EPYC).", "r²SCAN+rVV10 single point on a slab, with a search for lower electronic states, 2 runs (110 to 126 atoms): 165 to 305 s each on 16 vCPUs (AMD EPYC).", "optB88-vdW single point on a slab, with a search for lower electronic states, 2 runs (110 to 126 atoms): 66 to 149 s each on 16 vCPUs (AMD EPYC).", "RPBE single point on a slab, with a search for lower electronic states, 2 runs (110 to 126 atoms): 41 to 109 s each on 16 vCPUs (AMD EPYC).", "rev-vdW-DF2 force constants of an adsorbate by finite differences in the DFT code, 3 runs (126 atoms): 1,148 to 1,161 s each on 16 vCPUs (AMD EPYC)."]}